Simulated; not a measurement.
{"series": "dissociative adsorption, as the site changes (reaction: Ga(CH₃)₃(g) → Ga(CH₃)₂* + CH₃*; crystal: Si; face: (001)-2×1; cover of the other sites: H; site's atoms: Ge and Ge)", "what_changes": "the site", "about": "These values are gathered from the members' own records, and the series may have further members that aren't given here. A pair of members is compared in the methods that have both. The methods disagree on it if two put it in opposite orders, each by more than any stated margin, and it's otherwise too close to tell if one is within that margin. Signs are counted likewise. A percentage is null where the mean size is within the margin. Agreement between methods doesn't show that they're right.", "quantities": [{"quantity": "the reaction energy, in eV", "methods_and_checks": [{"for": ["at neighbouring atoms of two dimers in one row (bare Ge and bare Ge)"], "about": "Plane-wave PAW DFT on slabs in the DFT code, with no zero-point terms. A learned potential proposed the structures, r²SCAN+rVV10 converged them, and any other method is a single point on those. This sort of step missed our check against measurements. Against 3 measured activation energies of hydrides' and HCl's sticking on Si(001) and Ge(001), with zero-point terms added and the lowest of our mechanisms for each, r²SCAN+rVV10 was off by 0.33 eV on average (98% of their mean size), and too low in each. On the same structures the error was 0.26 eV (77%) in HSE06-D3(BJ), 0.21 eV (62%) in rev-vdW-DF2, 0.19 eV (57%) in RPBE. An apparent activation energy of sticking is only a rough measure of the saddle's energy from the gas. RPBE has no dispersion term, so can put a state that dispersion binds, as it does a large adsorbed molecule, far too high. The methods' agreement is therefore also counted without it."}, {"for": ["at the two atoms of one dimer (bare Ge and bare Ge)"], "about": "Plane-wave PAW DFT on slabs in the DFT code, with no zero-point terms. A learned potential proposed the structures, r²SCAN+rVV10 converged them, and any other method is a single point on those. This sort of step missed our check against measurements. Against 3 measured activation energies of hydrides' and HCl's sticking on Si(001) and Ge(001), with zero-point terms added and the lowest of our mechanisms for each, r²SCAN+rVV10 was off by 0.33 eV on average (98% of their mean size), and too low in each. On the same structures the error was 0.26 eV (77%) in HSE06-D3(BJ), 0.21 eV (62%) in rev-vdW-DF2, 0.19 eV (57%) in RPBE. An apparent activation energy of sticking is only a rough measure of the saddle's energy from the gas. RPBE has no dispersion term, so can put a state that dispersion binds, as it does a large adsorbed molecule, far too high. The methods' agreement is therefore also counted without it. A value “on a cluster” is a hybrid's on the slab, corrected to the named method on a cluster that is cut from it, and so isn't independent of that hybrid's."}], "members": [{"member": "at neighbouring atoms of two dimers in one row (bare Ge and bare Ge)", "r²SCAN+rVV10": -2.47, "HSE06-D3(BJ)": -2.66, "rev-vdW-DF2": -2.36, "RPBE": -1.67}, {"member": "at the two atoms of one dimer (bare Ge and bare Ge)", "r²SCAN+rVV10": -2.31, "HSE06-D3(BJ)": -2.46, "rev-vdW-DF2": -2.03, "RPBE": -1.34, "ωB97M-V on a cluster": -2.4}], "agreement": {"margin": 0.03, "all methods but RPBE and ωB97M-V on a cluster": {"on_each_member's_sign": {"agree": 2, "disagree": 0}, "on_each_pair's_order": {"agree": 1, "disagree": 0}}, "all methods": {"on_each_member's_sign": {"agree": 2, "disagree": 0}, "on_each_pair's_order": {"agree": 1, "disagree": 0}}, "HSE06-D3(BJ) against r²SCAN+rVV10": {"on_each_member's_sign": {"agree": 2, "disagree": 0}, "on_each_pair's_order": {"agree": 1, "disagree": 0}, "mean_difference": -0.17, "mean_absolute_difference_as_percent_of_the_mean_size": 7.1, "mean_absolute_difference_in_changes_between_members_as_percent_of_their_mean_size": 25.0}, "rev-vdW-DF2 against r²SCAN+rVV10": {"on_each_member's_sign": {"agree": 2, "disagree": 0}, "on_each_pair's_order": {"agree": 1, "disagree": 0}, "mean_difference": 0.195, "mean_absolute_difference_as_percent_of_the_mean_size": 8.2, "mean_absolute_difference_in_changes_between_members_as_percent_of_their_mean_size": 106.2}, "RPBE against r²SCAN+rVV10": {"on_each_member's_sign": {"agree": 2, "disagree": 0}, "on_each_pair's_order": {"agree": 1, "disagree": 0}, "mean_difference": 0.885, "mean_absolute_difference_as_percent_of_the_mean_size": 37.0, "mean_absolute_difference_in_changes_between_members_as_percent_of_their_mean_size": 106.2}}}]}